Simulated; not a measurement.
{"formula": "VO(PO4)", "space_group": "P4/nmm", "property": "spin–orbit splittings at the band edges", "method": {"name": "r²SCAN with spin–orbit coupling", "program": "dft", "known_error": "In our tests on 11 semiconductors with no atom heavier than tellurium, r²SCAN's split-off energies were typically 5% under the measured ones (in Carrier and Wei, arXiv:cond-mat/0403409), while its gaps are usually too narrow, and its spin splittings have had only one test against measurement (Sakano et al., arXiv:1205.3005)."}, "notes": ["The bands, and so the gap, were made self-consistent with spin–orbit coupling, with no atom moved.", "The crystal has an inversion, which with time reversal keeps every level twofold, so no band's spins are split.", "The remaining notes are on the crystal's structure and ground state.", "The gap in r²SCAN+rVV10 is typically 20 to 30% too narrow, by our tests."], "caution": "The crystal's structure or ground state is in some doubt; see the notes after the results.", "structure": {"origin_choice": 2, "cell": {"a": 6.175, "c": 4.17}, "sites": [["V", "2c", 0.25, 0.25, 0.1231], ["P", "2a", 0.75, 0.25, 0], ["O", "2c", 0.25, 0.25, 0.7468], ["O", "8i", 0.25, 0.5485, 0.2158]], "relaxed_in": "r²SCAN+rVV10", "starting_structure": "a calculated one from the Alexandria database"}, "values": {"r²SCAN_gap_without_the_coupling_eV": 1.73, "r²SCAN_gap_with_the_coupling_eV": 1.73, "valence_top_at": "Γ", "conduction_bottom_at": "M", "valence_spin_splitting_meV": 0, "valence_spin_splitting_coefficient_α_eV_Å": 0, "conduction_spin_splitting_meV": 0, "conduction_spin_splitting_coefficient_α_eV_Å": 0}, "ground_state": {"method": "r²SCAN+rVV10", "program": "dft", "energy_above_hull_meV_per_atom": 21, "magnetic_order": "none"}, "notes_on_the_results": {"notes": ["Without the coupling, neither edge is a threefold level that lies clear of the other bands, so no split-off energy is given.", "The remaining notes are on the crystal's structure and ground state.", "The crystal lies 21 meV per atom above another structure of this formula, one from the Materials Project in space group P4/n."]}, "run_times": {"this_property": ["r²SCAN single point, 2 runs (14 atoms): 8 s (54 k-points) and 17 s (216 k-points) on 4 vCPUs (Intel Xeon).", "r²SCAN single point with band energies, 2 runs (14 atoms, 54 k-points): 7 s (bands at 6 k-points) and 16 s (bands at 57 k-points) on 4 vCPUs (Intel Xeon).", "r²SCAN+SOC single point with band energies (14 atoms, 54 k-points, with a search for the band edges over many further k-points): 8 s on 16 vCPUs (Intel Xeon).", "Together these used 5.3 vCPU-minutes."]}}